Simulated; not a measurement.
{"property": "migration barrier of a dopant or an impurity", "host": "Al2O3", "host_structure": "θ-phase", "guest": "Ge", "defect": "interstitial Ge", "charge": 4, "unpaired_electrons": 0, "choice_of_charge": "A rough first look in r²SCAN tried the charges +4, +2 and 0. This one was taken as the lowest of those over part of the gap. It needn't be the stable one at a given Fermi level.", "definition": "The highest point of the lowest path that was found on which the guest can travel without end in at least one direction, counted from the defect's lowest form (a form is a relaxed local minimum), at a fixed charge and spin. As for diffusion in equilibrium, the path needn't pass through that form, though a guest that starts there has to get out of it first. The guest may take a host atom's site while that atom stays beside it (within 3.3 Å for the lowest form, unless the path has a lower one, and about 4.7 Å on the way, or 0.3 Å more in the larger cell). It leaves out the energy to form the defect, and any trapping at others.", "method": "Plane-wave PAW DFT in our DFT code, on the host's r²SCAN lattice, with the supercell fixed and all atoms free. Forms were relaxed from many starts and joined by climbing-image elastic bands, in r²SCAN at 420 eV, in 100 sites with one mean-value k-point. The search then went on from its low forms and hops in 240 sites with the Γ point. In all it took 192 relaxations and 185 bands in r²SCAN. r²SCAN's barrier is from single points on the deciding structures, at 520 eV with one mean-value k-point. HSE06's adds to each of those the change from r²SCAN to HSE06 in the 100-site cell, where both relaxed the forms and the bands. HSE06 had no search of its own. The barrier has no spin polarisation. Single points at 420 eV, with the searches' k-points, then tested the lowest form and the highest saddle against r²SCAN's triplet and, if that lay under 2.5 eV above, against a start with opposite spins. Warnings about magnetism can come from those. A charged cell has a uniform background, and no correction, which would nearly cancel in a barrier. There is no zero-point, thermal, spin–orbit or added dispersion term.", "known_errors": "Against measured barriers of interstitials, r²SCAN missed 13 in covalent semiconductors, mostly silicon, by 0.11 eV on average (at worst 0.75 too low); 5 of H, Li and He in TiO₂, SnO₂ and In₂O₃ by 0.42 eV on average (at worst 1.15 too low); and 10 loosely measured ones, most in nitrides, by 0.43 eV on average (at worst 1.15 too low). HSE06 did about as well. None was of a halogen or in HfO₂, ZrO₂ or Al₂O₃, and a measured barrier can include trapping or be along a harder direction. The search can miss a lower form or path. A second one, with other random starts and twice the effort, moved 3 of 97 barriers by over 0.1 eV. VASP, on the same structures, came within 0.02 eV of 18 r²SCAN barriers of closed-shell defects in hosts with a gap, on average, and 0.11 at worst.", "doubts": ["Some of these results are doubtful; see the notes after them."], "migration_barrier_eV": {"r2SCAN": 1.55, "HSE06": 1.59}, "r2SCAN_barrier_is_for_travel": "along [0 1 0]", "directions": {"about": "These are r²SCAN's as relaxed, and those by extent count from form A. Directions and planes are in the conventional cell, and stand for their equivalents, which together may span more dimensions than one path does. All but the lowest had a lighter search, and so are upper bounds.", "r2SCAN_barriers_by_extent_of_travel_eV": {"along [0 1 0]": 1.55, "in all three dimensions": 2.72}, "if_it_never_rests_on_a_host_site": {"r2SCAN_barrier_eV": 1.32, "from_a_form_whose_r2SCAN_energy_is_eV": 0.23, "which_is": "Ge between the sites, with a displaced Al atom 3.2 Å from it. Nearest to the guest are 6 O at 1.79 to 2.05 Å."}}, "path": {"about": "Structures and energies here are r²SCAN's as relaxed, before the final single points, and energies count from form A. A letter stands for all of a form's copies by symmetry, and a hop may be taken either way. Up to five of the lowest forms are listed, with those on the path. Other atoms than those named may lie well off their sites.", "forms": {"A": {"r2SCAN_energy_eV": 0.0, "is": "Ge on a site of Al, with a displaced Al atom 2.7 Å from it. Nearest to the guest are 6 O at 1.84 to 1.97 Å."}, "B": {"r2SCAN_energy_eV": 0.07, "is": "Ge on a site of Al, with a displaced Al atom 3.1 Å from it. Nearest to the guest are 4 O at 1.75 to 1.77 Å."}, "C": {"r2SCAN_energy_eV": 0.23, "is": "Ge between the sites, with a displaced Al atom 3.2 Å from it. Nearest to the guest are 6 O at 1.79 to 2.05 Å."}, "D": {"r2SCAN_energy_eV": 0.44, "is": "Ge on a site of Al, with a displaced Al atom 3.2 Å from it. Nearest to the guest are 6 O at 1.85 to 1.95 Å."}, "E": {"r2SCAN_energy_eV": 0.55, "is": "Ge between the sites. Nearest to the guest are 6 O at 1.76 to 2.01 Å."}, "F": {"r2SCAN_energy_eV": 0.86, "is": "Ge between the sites. Nearest to the guest are 4 O at 1.72 to 1.79 Å."}, "G": {"r2SCAN_energy_eV": 0.99, "is": "Ge between the sites. Nearest to the guest are 6 O at 1.84 to 2.06 Å."}, "H": {"r2SCAN_energy_eV": 1.37, "is": "Ge between the sites, with a displaced Al atom 2.5 Å from it. Nearest to the guest are 5 O at 1.74 to 1.95 Å."}, "I": {"r2SCAN_energy_eV": 1.37, "is": "Ge between the sites, with a displaced Al atom 2.6 Å from it. Nearest to the guest are 5 O at 1.75 to 1.93 Å."}}, "hops": [{"hop": 1, "between": ["F", "H"], "largest_moves": "O by 0.7 Å, Al by 0.7 Å and Ge by 0.6 Å", "r2SCAN_energies_along_it_eV": [0.86, 0.97, 1.19, 1.45, 1.37]}, {"hop": 2, "between": ["H", "I"], "largest_moves": "Ge by 0.8 Å", "r2SCAN_energies_along_it_eV": [1.37, 1.49, 1.55, 1.47, 1.37], "is_the_highest": true}, {"hop": 3, "between": ["G", "I"], "largest_moves": "Al by 1.0 Å and Ge by 0.5 Å", "r2SCAN_energies_along_it_eV": [0.99, 1.09, 1.3, 1.38, 1.37]}], "a_sequence_of_hops_that_repeats": [1, 2, 3, 3, 2, 1], "at_the_highest_saddle": "Nearest to the guest are 4 O at 1.72 to 1.83 Å.", "r2SCAN_top_of_the_lowest_path_found_that_passes_through_A_as_relaxed_eV": 2.63}, "r2SCAN_as_relaxed_by_sites_in_the_supercell_eV": {"100": 1.39, "240": 1.55, "100, for the larger cell's form and saddle": 1.39}, "structures": {"about": "The cells are the host's r²SCAN ones. The atoms are those within 4.5 Å of the guest, in Å from it, as r²SCAN relaxed them. The saddle needn't lie beside the lowest form.", "space_group": "C2/m (12)", "conventional_cell_ang": [[11.807, 0.0, 0.0], [0.0, 2.909, 0.0], [-1.365, 0.0, 5.451]], "supercell_ang": [[2.729, 8.728, -10.903], [2.729, -8.728, -10.903], [-13.171, 0.0, 5.451]], "lowest_form": ["Ge 0.00 0.00 0.00", "O 0.24 -1.45 -1.12", "O 0.29 1.41 -1.20", "O 1.81 0.00 0.55", "O -1.82 -0.07 -0.53", "O -0.21 1.42 1.28", "O -0.18 -1.44 1.34", "Al -1.46 -1.49 -1.69", "Al -0.05 2.94 -0.09", "Al 1.67 1.47 1.95", "Al 0.00 -2.97 0.00", "Al 1.66 -1.49 1.98", "Al 3.11 -0.01 -0.72", "Al -2.81 1.40 -0.70", "Al -0.11 1.35 -2.92", "O -2.44 -0.01 2.17", "Al -1.53 1.44 2.54", "Al -1.54 -1.47 2.52", "O 1.34 0.00 3.04", "O -1.12 -0.16 -3.15", "O -1.83 -2.85 -0.53", "O 1.77 2.89 0.55", "O -1.88 2.86 -0.42", "O 1.80 -2.91 0.57", "O 2.68 -0.01 -2.42", "O -3.18 -1.46 -2.44", "O -3.24 1.41 -2.41", "Al 3.07 2.90 -0.71", "O 4.02 1.46 -0.42", "O 4.02 -1.47 -0.42", "Al 3.08 -2.93 -0.70", "O -1.11 -2.77 -3.15", "O -4.13 1.39 0.52", "O -2.45 2.89 2.21", "O 3.49 1.46 2.23", "O -1.06 2.81 -3.20", "O 3.49 -1.46 2.23", "O -2.44 -2.93 2.18", "O 1.29 2.91 3.04", "O 1.32 -2.94 3.06"], "highest_saddle": ["Ge 0.00 0.00 0.00", "O 0.37 -0.69 -1.53", "O 1.57 0.71 0.40", "O -0.67 -0.70 1.49", "O -1.69 0.64 -0.33", "O 0.22 2.13 -1.37", "Al -2.31 -0.80 0.67", "Al -1.12 2.36 -0.18", "Al 2.28 -0.80 -1.06", "O 1.73 -2.05 0.26", "O -0.72 2.19 1.53", "O -2.10 -2.09 -0.48", "Al 0.38 0.80 -2.91", "Al -1.03 0.85 2.81", "Al 2.18 0.78 2.16", "O 2.24 0.79 -2.17", "Al 2.07 2.32 -0.91", "O 0.81 0.77 3.28", "O -1.46 0.78 -3.08", "Al 2.16 -2.13 1.99", "Al 0.36 -2.19 -2.89", "Al -0.94 -2.20 2.76", "O -2.87 0.65 2.17", "Al -1.09 -3.52 -0.23", "O 0.21 -3.54 -1.47", "O 2.24 -2.18 -2.26", "O -0.73 -3.51 1.50", "O 3.09 -0.67 2.30", "O 0.85 -2.10 3.25", "O 3.94 -0.67 -0.48", "O -1.48 -2.13 -3.12", "O 1.70 3.68 0.29", "O 0.68 -0.69 -3.96", "O -2.90 -1.94 2.12", "O -4.08 -0.60 0.29", "O -1.18 -0.68 3.96", "Al -2.40 -0.67 -3.42", "Al 2.03 -3.62 -0.84", "Al -4.05 0.83 -0.98", "O -2.04 3.75 -0.52", "O -3.73 -0.63 -2.18", "O 3.06 2.25 2.28", "O 3.84 2.22 -0.47"]}, "notes_on_the_results": {"doubts": ["In r²SCAN a form with the displaced host atom further from the guest, or the host further rearranged, lies up to 0.2 eV below the lowest compact form. It isn't the zero here, so the barrier may be too low by that much, or the defect may break up before it travels."]}, "warnings_in_any_run_including_those_set_aside": {"cutoff_below_recommended": "The cutoff of 420 eV is below the recommended 500 eV.", "neb_end_point": "The last end point is at least 0.486 eV higher than another geometry on the same side of the energy maximum, so the barrier from this end point is underestimated."}, "run_times": ["a first look at one charge, with several r²SCAN relaxations side by side, in our DFT code (101 atoms): 149 s on 16 vCPUs (AMD EPYC).", "a stretch of the search, which is many r²SCAN relaxations and elastic bands, in our DFT code, 3 runs (101 to 241 atoms): 2,131 to 6,079 s each on 16 vCPUs (AMD EPYC).", "r²SCAN single point, in our DFT code, 2 runs (101 atoms): 12 to 15 s each on 16 vCPUs (AMD EPYC).", "r²SCAN single point, at the higher cutoff and on the finer mesh, in our DFT code, 5 runs (241 atoms): 28 to 39 s each on 16 vCPUs (AMD EPYC).", "relaxations in r²SCAN and then in HSE06, in our DFT code, 2 runs (101 atoms): 55 to 69 s each on 16 vCPUs (AMD EPYC).", "elastic bands in r²SCAN and then in HSE06, with their ends' relaxations, in our DFT code, 3 runs (101 atoms): 220 to 253 s each on 16 vCPUs (AMD EPYC).", "HSE06 single point, in our DFT code (101 atoms): 41 s on 16 vCPUs (AMD EPYC).", "r²SCAN single points that test a closed shell against spin-polarised states, in our DFT code, 3 runs (101 to 241 atoms): 36 to 88 s each on 16 vCPUs (AMD EPYC)."]}